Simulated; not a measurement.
{"film": "amorphous In–Mg oxide (In:Mg = 5:1)", "defect": "an oxygen vacancy", "series": "Oxygen vacancies in amorphous In–Mg oxide (In:Mg = 5:1), from site to site", "method": "Plane-wave PAW DFT in our DFT code, at the one k-point (¼, ¼, ¼) and at the film's own fixed lattice. r²SCAN found the structures, with the middle of a smooth cutoff at 330 eV in the searches and then at 540 eV. HSE06, DD-PBE0 and HISS are single points at those structures, at 510 eV. DD-PBE0 has 1/ε∞ = 0.254 of exact exchange, by the film's calculated ε∞, and HISS is a double range-separated hybrid. An even number of electrons was relaxed without spin, and then tested for a lower magnetic state in r²SCAN, but in the hybrids only at saddles with a narrow gap. \"HSE06, relaxed\" is no single point, but has each structure converged again in HSE06. At each charge DFT relaxed starting structures about the site, and for a full shell that stayed there a learned potential proposed more. The lowest form at the site was taken, which needn't be the lowest in the cell. Where hops were searched, it then settled, step by step, into any lower minimum that it reaches with its electrons kept, either over less than 0.2 eV or, if that minimum is no hop away, by a way no higher than its lowest hop. Values are for the settled form unless they say otherwise. A vacancy lies at that O site of the perfect film which is left over when all O are matched to those by the least movement, so it can move while trapped electrons stay on some of the same metals. An ionised one often settles at another site, and its main level then includes that move. Annealing, which wasn't done, would let an ionised one find lower sites and the glass close up further about it, and so raise its levels. Where no other start held two electrons, some moved metals or an O by 1 to 3 Å to make room for them, and how fast such a form arises is unknown. A formation energy has the Fermi level at the conduction edge, counts O from ½O₂ and H from ½H₂ at rest, and has Kumagai and Oba's correction for a charge's images. A level (q/q′) is the Fermi level at which those charges tie. Levels are counted from the same method's conduction edge in the perfect cell, with its atoms at rest, so a negative one is in the gap and a positive one in the band. That edge is at Γ, from a 2×2×2 mesh. Electrons that spread over more than a quarter of the atoms are the band's, and give no value. Atoms' shares and charges, lengths and harmonic wavenumbers are r²SCAN's. A free energy adds the ideal gas and three modes for each atom that comes or goes, and no other change in the film's vibrations or edges. To see whether the glass itself had relaxed, each full shell's form was undone, with any missing O put back in the best of up to 25 holes. A form one hop away wasn't, and may include such a gain. It's the end of one of the lowest few hops, and others may end lower. A metal counts as bonded to O and to H within 2.65 and 2.45 Å for In and 2.65 and 2.45 Å for Mg. A bond to O is broken or made if it passes that by 0.15 Å on both sides. Coordinates are in Å from the O, the vacant site, the H or the middle of two H.", "film's_making": "The film is modelled by 6 cubic and periodic cells of 145 atoms, with no surface and no hydrogen of their own. They're fully oxidised (In at +3, Mg at +2), so no cation dopes them, and they have no carriers. A learned potential cooled each from a melt, at 30 K/ps from 1,900 to 700 K, at no pressure. Its cations began mixed at random, and cells so small can't show whether they would separate. 2 more of this film's cells were dropped for beginning to crystallise. r²SCAN relaxed the cells to zero pressure, though a cube keeps a shear stress, mostly of 1 to 2 GPa, and aged them: it put a vacancy (neutral, and +2) or a proton at each O, or a hydride beside each metal atom, relaxed, undid that and relaxed again, and kept forms that were over 0.04 eV lower with no O–O or metal–metal bond. A wider search can still find lower ones. A sputtered or ALD film isn't made so, and its structure may differ.", "known_errors": "A random sample of defects was repeated, across some tens of amorphous oxides of In or Sn with various other cations. At the same structures, 34 r²SCAN levels differed in VASP by 0.03 eV, and 70 formation energies by 0.05 (root mean squares; 2 and 4% of the gap). From each method's conduction edge, 136 levels lay on average 0.53 eV higher in r²SCAN than in the RPA with G₀W₀'s edge, and 0.38 higher in HSE06 (20 and 14% of G₀W₀'s gap). DD-PBE0's and HISS's differed from the RPA's by 2 and 4% of it (root mean squares), though their gaps are 19 and 23% wider. None of those was a one-electron level, or that of a hydroxyl's own search. The following tests are of the same methods in amorphous In–Ga–Zn oxides, and not in this film. At 34 sites r²SCAN's search was repeated with twice the effort and another seed. Of their 60 forms, 49 kept their energy within 0.05 eV. Seven came out lower, by up to 0.4 eV (about 30% of r²SCAN's gap), and four higher, by up to 0.75. Forms in five compositions were relaxed again in cells eight times as large, in r²SCAN at the lower cutoff and with no new search. Some bare vacancies then gave their electrons to the band, and fell by 0.4 to 1.5 eV (30% of r²SCAN's gap or more), so the small cell can hold forms that a film wouldn't. They were all three neutral ones whose filled level lay within 0.3 eV of the conduction edge, three of 13 from there to 0.7, and seven of nine at +1 within 0.6, but none of 13 deeper forms. With electrons kept at the defect, 39 levels moved by 0.05 eV (root mean square; 4% of that gap), and 81 formation energies by 0.06, but 20 others, in which more than five atoms move over 0.5 Å, by 0.18 (15%). Where the ionised vacancy barely stays at its site, how far it settles depends on the search. ", "lab_check": "Nothing that this method gives for defects in this film has been checked against measurements. Against six measured amorphous oxides with Sn or Mg, HSE06's gaps were on average 31% too narrow, and HISS's and DD-PBE0's 12 and 15% off (root mean squares). What follows is of the same method in oxides of In, Ga and Zn alone. We found no measured thermodynamic level or formation energy of this defect in an amorphous film, so those and their trends with composition are unchecked. In crystalline ZnO, each method makes the vacancy deep, with no stable +1 charge, as is observed. Its filled level's depth there was 32% (1.0 eV) less than its absorption peak's energy in HSE06, which misses our bar of 0.8 eV, and 9 to 11% less in DD-PBE0 and HISS. With no bar set, 53 neutral vacancies' filled levels in amorphous InGaZnO₄ were compared with the mean optical depths of states in two sorts of transistor, which were put down to vacancies only by comparison with DFT. On average HSE06's were 17 and 31% too shallow, DD-PBE0's 36 and 13% too deep, and HISS's within 15%. HSE06's gap of amorphous InGaZnO₄ is 21% under measured ones, and DD-PBE0's and HISS's are 8 to 9% over.", "cell": {"atoms": "In50 Mg10 O85", "side_Å": 12.32, "film's_density_g/cm³": 6.47}, "site": "cell 3, site 125 (In3Mg), an O that was chosen at random, apart from its cell's others", "that_O_in_the_perfect_film": {"its_metals_(and_how_many_O_each_has)": "Mg at 2.05 Å (5 O), In at 2.07 Å (5 O), In at 2.32 Å (6 O), In at 2.35 Å (6 O)", "Bader_charge_e": -1.37, "electron's_potential_energy_over_the_mean_at_O_eV": 0.09, "atoms_within_3.5_Å_xyz": "O 0.00 0.00 0.00; Mg -0.69 1.87 0.45; In -0.86 -1.76 -0.68; In -0.03 -0.75 2.19; In 2.29 0.19 -0.51; O 0.28 1.30 2.48; O 0.15 -1.08 -2.61; O 2.27 -0.70 1.58; O -0.02 -2.64 1.12; In -0.08 1.00 -2.71; O -0.33 2.60 -1.40; O 2.19 2.17 0.27; O -2.67 1.57 -0.07; O 2.40 -1.80 -1.20; O -2.18 -0.22 2.40; O 2.09 1.26 -2.42; O -3.08 -1.56 -0.36"}, "cell's_gap_eV": {"r²SCAN": 1.24, "HSE06": 2.15, "DD-PBE0": 2.88, "HISS": 3.07, "HSE06, relaxed": 2.15}, "calculated_static_permittivity_in_the_correction": 14.6, "charges": [{"charge": "+2", "starting_structures": "29, of which 3 went to another place or bonding", "film's_change": {"furthest_move": "O by 1.55 Å", "move_over_0.5_Å": "18 O, 4 In and 3 Mg", "bonds_broken": "9 In–O and 5 Mg–O", "bonds_made": "14 In–O and 4 Mg–O"}, "atoms_within_3.5_Å_xyz": "O 0.48 1.46 -0.79; In -0.90 -1.71 -0.74; Mg -0.68 1.85 0.67; O 0.04 -2.12 1.06; O 0.36 1.29 2.27; In 2.52 0.43 -0.66; O 0.04 -1.03 -2.56; In 0.10 -0.77 2.72; O 2.40 -0.50 1.48; O -2.49 1.69 -0.06; In 0.15 1.22 -2.84; O 2.38 -1.64 -1.18; O -2.14 -0.18 2.41; O -2.95 -1.38 -0.46; In 2.11 -2.65 0.80", "formation_energy_eV": {"r²SCAN": 2.36, "HSE06": 2.25, "DD-PBE0": 2.9, "HISS": 3.15, "HSE06, relaxed": 2.32}, "of_which_the_images'_correction_in_r²SCAN_eV": 0.26, "a_lower_form_one_hop_away": {"hop": "the vacancy moves", "barrier_in_r²SCAN_eV": 0.66, "formation_energy_eV": {"r²SCAN": 2.24, "HSE06": 2.39, "DD-PBE0": 3.04, "HISS": 3.58, "HSE06, relaxed": 2.47}}}, {"charge": "+1", "starting_structures": "3, of which 3 gave electrons to the conduction band", "no_form": "r²SCAN found none here, and the hybrids weren't tried."}, {"charge": "0", "starting_structures": "39, of which 6 gave electrons to the conduction band", "trapped_electrons": {"of_the_highest_filled_level": "In with 4 O has 27% (and gains 0.76 e)"}, "film's_change": {"furthest_move": "In by 0.47 Å", "bonds_made": "1 In–O"}, "atoms_within_3.5_Å_xyz": "In -0.90 -1.64 -0.48; Mg -0.76 1.98 0.48; O 0.21 1.26 2.25; In 2.66 0.29 -0.67; O 2.30 -0.60 1.41; In 0.03 -0.81 2.65; O 0.30 -1.00 -2.59; O 0.05 -2.54 1.36; O -0.28 2.54 -1.37; In -0.02 1.04 -2.80; O -2.67 1.57 -0.04; O 2.23 2.17 0.16; O 2.49 -1.73 -1.24; O -2.20 -0.24 2.43", "trapped_electrons'_Kohn–Sham_level_eV": {"r²SCAN": 0.08, "HSE06": -0.2, "DD-PBE0": -0.81, "HISS": -0.4, "HSE06, relaxed": -0.45}, "formation_energy_eV": {"r²SCAN": 3.57, "HSE06": 3.4, "DD-PBE0": 3.45, "HISS": 4.04, "HSE06, relaxed": 3.31}}], "level_(+2/0)_from_the_conduction_edge_eV": {"r²SCAN": 0.6, "HSE06": 0.57, "DD-PBE0": 0.28, "HISS": 0.44, "HSE06, relaxed": 0.49}, "that_level_with_the_lower_forms_one_hop_away_eV": {"r²SCAN": 0.67, "HSE06": 0.51, "DD-PBE0": 0.21, "HISS": 0.23, "HSE06, relaxed": 0.42}, "stable_charge_at_the_conduction_edge,_before_any_hop": {"r²SCAN": "+2", "HSE06": "+2", "DD-PBE0": "+2", "HISS": "+2", "HSE06, relaxed": "+2"}, "those_methods_agree_on_it": true, "notes": ["At charge 0, in r²SCAN and HSE06, the highest filled level lies over the conduction edge or within 0.3 eV of it, so in a larger cell the band may take its electrons.", "At charge 0, r²SCAN's search found a way under 0.2 eV high on which it gives electrons to the conduction band."], "note_on_the_runs": "A run of rough relaxations has up to four, with the time of all and the steps of the longest.", "run_times": ["rough r²SCAN relaxations of a search, in our DFT code, 31 runs (144 to 145 atoms): 104 to 1,559 s each on 4 vCPUs (AMD EPYC, Intel Xeon).", "relaxations with a learned potential, and not DFT, 2 runs (144 atoms): 7 to 10 s each on one shared H100.", "r²SCAN relaxation and single point, in our DFT code, 4 runs (144 to 145 atoms): 116 to 462 s each on 8 vCPUs (AMD EPYC, Intel Xeon).", "single points in HSE06, DD-PBE0, HISS, with the search for lower states, in our DFT code, 3 runs (144 to 145 atoms): 37 to 66 s each on one H100.", "HSE06 relaxation and single point, in our DFT code, 3 runs (144 to 145 atoms): 22 to 30 s each on one H100.", "the molecule O₂ in each method, in our DFT code (2 atoms): 59 s on one H200.", "r²SCAN force constants by finite differences, in our DFT code (145 atoms): 129 s on 8 vCPUs (AMD EPYC).", "single points in r²SCAN, HSE06, DD-PBE0, HISS, with the search for lower states, in our DFT code (145 atoms): 125 s on one H100.", "single points in HSE06, with the search for lower states, in our DFT code (145 atoms): 32 s on one H100."]}